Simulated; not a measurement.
{"formula": "YSc5Mg4", "space_group": "P4/mmm", "property": "magnetic moments under pressure", "method": {"name": "r²SCAN, from cells of slightly less and more volume with the shape and atoms relaxed, at 0 K", "program": "dft", "known_error": "In our tests of r²SCAN on three strongly magnetic metals, the net moment's fall with pressure was within 12% of the measured one in two of them, but three times too small in YFe₂, and in 29 crystals whose d ln m/d ln V was 1 or more, another meta-GGA found no magnetic order in half, and typically differed by a factor of two in the rest."}, "caution": "Some of these results are doubtful; see the notes after them.", "values": {"log_moment_slope_with_log_volume": 0.65, "hydrostatic_bulk_modulus_GPa": 50.1}, "structure": {"cell": {"a": 3.57, "c": 19.235}, "sites": [["Y", "1a", 0, 0, 0], ["Sc", "1d", 0.5, 0.5, 0.5], ["Sc", "2h", 0.5, 0.5, 0.1209], ["Sc", "2h", 0.5, 0.5, 0.3105], ["Mg", "2g", 0, 0, 0.2162], ["Mg", "2g", 0, 0, 0.4052]], "relaxed_in": "r²SCAN", "starting_structure": "a calculated one from the Alexandria database"}, "ground_state": {"method": "r²SCAN", "program": "dft", "energy_above_hull_meV_per_atom": 34, "magnetic_order": "ferrimagnetic", "kind_of_order_is_decided_in_this_method": false}, "notes_on_the_results": {"notes": ["With 2% less and more volume (steps of 0.02 in ln V), and the shape and atoms relaxed, in the same magnetic order, the pressure changes by +1.04 and −0.97 GPa, which is a bulk modulus of 50.1 GPa. Each 1% of volume changes a by 0.32% and c by 0.36%.", "The integral of the spin density's size, which is 0.26 μB per atom, changes by −1.29% when squeezed and by +1.32% when stretched, so d ln m/d ln V is 0.65. The net moment changes by +0.005 and −0.005 μB per formula unit.", "Its elastic constants didn't settle whether the structure is mechanically stable, and these results are for it with its symmetry kept.", "The remaining notes are on the crystal's structure and ground state.", "DFT often gives a metal weak moments that the real one lacks, so this one's may not be real.", "In its magnetic order, a distortion strains the crystal by up to 0.6%, which is averaged out in the structure that is given."]}, "run_times": {"this_property": ["r²SCAN relaxation in a fixed cell, 6 runs (20 atoms, 180 k-points, spin-polarised): from 57 s (1 step) to 2.9 min (3 steps) on 16 vCPUs (AMD EPYC), summing to 12 min."]}}